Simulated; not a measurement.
{"formula": "BN", "space_group": "R3m", "property": "electronic permittivity and Born charges", "method": {"name": "HSE06 perturbation theory, with the ions held, on the structure from r²SCAN+rVV10", "program": "dft", "known_error": "In our tests of HSE06 on 19 crystals without moments, the electronic permittivity was typically 2% from the measured one, and at worst 35% too low."}, "notes": ["The indices and the reflectance, at normal incidence, hold well below the gap and above the vibrations, and the polarisability is by Clausius and Mossotti's relation. A single permittivity is a mean over directions, and the single index and the reflectance follow from the mean electronic permittivity. The principal indices are listed lowest first, and the birefringence is their spread.", "Tensors have x along a and y in the plane of a and b, and a Born tensor is that of the atom at its site's listed position, with a row for each direction of the field.", "The structure's stability wasn't tested in HSE06.", "The remaining notes are on the crystal's structure and ground state.", "The gap in r²SCAN+rVV10 is typically 20 to 30% too narrow, by our tests."], "structure": {"cell": {"a": 2.5, "c": 9.759}, "sites": [["B", "3a", 0, 0, 0], ["N", "3a", 0, 0, 0.333]], "relaxed_in": "r²SCAN+rVV10", "starting_structure": "a calculated one from the Open Quantum Materials Database"}, "values": {"electronic_permittivity": 3.8, "refractive_index": 1.95, "principal_refractive_indices": [1.616, 2.095, 2.095], "birefringence": 0.479, "reflectance_below_the_gap": 0.103, "electronic_polarisability_Å3_per_formula_unit": 2.03, "electronic_permittivity_tensor": [[4.39, 0, 0], [0, 4.39, 0], [0, 0, 2.61]], "born_charges_e": [{"site": "B", "mean": 2.07, "tensor": [[2.71, 0, 0], [0, 2.71, 0], [0, 0, 0.79]]}, {"site": "N", "mean": -2.07, "tensor": [[-2.71, 0, 0], [0, -2.71, 0], [0, 0, -0.79]]}]}, "measured": ["Measured on BN (zincblende, F-43m): electronic permittivity 4.5.", "Measured on BN (cubic): electronic permittivity 4.5 (polycrystal, 298 K, hot-pressed compact of crystallites, infrared reflectivity oscillator analysis).", "Measured on BN (cubic, F-43m): refractive index 2.12.", "Measured on BN (cubic, F-43m): refractive index 2.11 (at 500 nm, 298 K).", "Measured on BN (hexagonal layered (hBN), P63/mmc): size of the birefringence 0.9 (single crystal, at 250 nm, optically negative, imaging spectroscopic ellipsometry)."], "ground_state": {"method": "r²SCAN+rVV10", "program": "dft", "energy_above_hull_meV_per_atom": 0, "magnetic_order": "none"}, "notes_on_the_results": {"notes": ["The remaining notes are on the crystal's structure and ground state.", "The crystal's relaxation began in space group Cm with 2 atoms in the primitive cell, and ended within 0.03 Å of the higher symmetry of space group R3m."]}, "run_times": {"this_property": ["HSE06 single point (2 atoms, 144 k-points): 2 s on 16 vCPUs (AMD EPYC).", "HSE06 DFPT permittivity and Born charges with their ground state (2 atoms, 144 k-points, further k-points of its own for the field's response): 13 s on 16 vCPUs (Intel Xeon).", "Together these used 4.0 vCPU-minutes."]}}